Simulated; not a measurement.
{"formula": "Pb2CdPtO6", "space_group": "Cmmm", "property": "orbital make-up of the electronic states", "method": {"name": "r²SCAN, with Löwdin's projections of the states", "program": "our DFT code", "known_error": "In our tests on 61 crystals, our DFT code and VASP agreed within 0.05 eV on a centre and 1 point on a share nine times in ten, but another choice of orbitals often changes a share by 10 to 60% of itself, and typically moves a centre by 0.1 eV, or by 0.3 for an early metal's d and 0.7 for a metal's p."}, "notes": ["Our DFT code projects the states on free atoms' orbitals, made orthogonal by Löwdin's method, and our own script averages over energy, so counts and shares are approximate.", "A shell's centre is the mean energy of the middle 80% of its filled states, over all its element's atoms, and its marks are the means around their 10% and 90% points. Its count includes its share of the bonds, so a formally empty shell has one too.", "What a shell has below the lowest energy that is counted, as in the 2s bands of N, O and F, is left out, so its count can be short.", "In our tests against measurement (in arXiv:1505.05245 and arXiv:2007.11150), r²SCAN put the d states of Zn and Cd 1.6 to 3.2 eV too high.", "Energies are from the Fermi level, and states are counted down to −12 eV, or −17 for Pb 6s and Cd 4d. A shell may have gaps between its marks, so its centre is a mean and needn't be a level. Weight in a distant band can pull a mark far out, and the centre too.", "Densities of states are of both spins, and are converged to about 5%, except beside narrow peaks and in dips. Those at the Fermi level are averaged over about 0.1 eV, so beside a steep edge they take in its tail.", "The rest of the states lies in shells that aren't named, such as most elements' outer s, or in no orbital, as between the atoms. Most metals' empty p shells aren't projected on, so their neighbours' counts and shares take in part of that weight.", "These states are calculated without spin–orbit coupling, which would split Pb 6p and Pt 5d.", "The remaining notes are on the crystal's structure and ground state.", "Without a U, r²SCAN can turn an insulating oxide or halide with moments into a metal.", "r²SCAN can give a metal moments that are too large, or that the real one lacks, and can choose the wrong order."], "caution": "The crystal's structure or ground state is in some doubt; see the notes after the results.", "values": {"filled_shells": {"Pb 6s": {"electrons_per_atom": 1.1, "centre_eV": -8.07, "lower_mark_eV": -9.2, "upper_mark_eV": -2.8}, "Pb 6p": {"electrons_per_atom": 0.9, "centre_eV": -4.77, "lower_mark_eV": -6.8, "upper_mark_eV": -2.1}, "Cd 4d": {"electrons_per_atom": 9.9, "centre_eV": -7.56, "lower_mark_eV": -7.9, "upper_mark_eV": -6.5}, "Pt 5d": {"electrons_per_atom": 8.1, "centre_eV": -2.39, "lower_mark_eV": -6.1, "upper_mark_eV": -0.4}, "O 2p": {"electrons_per_atom": 4.9, "centre_eV": -3.84, "lower_mark_eV": -7.0, "upper_mark_eV": -1.7}}, "states_at_the_fermi_level_per_eV_per_atom": 0.12, "mean_states_per_eV_per_atom_in_ranges_from_the_fermi_level": {"−1.5 to 0 eV": 0.45, "−0.3 to 0 eV": 0.28, "0 to 0.3 eV": 0.086, "0 to 1.5 eV": 0.13}, "shares_at_the_fermi_level_percent": {"Pt 5d": 53, "O 2p": 28, "Pb 6s": 6, "Pb 6p": 1, "the rest": 13}, "states_at_the_fermi_level_per_eV_per_atom_of_its_element": {"Pb 6s": 0.033, "Pb 6p": 0.003, "Cd 4d": 0.003, "Pt 5d": 0.61, "O 2p": 0.055}}, "structure": {"cell": {"a": 7.663, "b": 10.596, "c": 3.439}, "sites": [["Pb", "4e", 0.25, 0.25, 0], ["Cd", "2c", 0.5, 0, 0.5], ["Pt", "2d", 0, 0, 0.5], ["O", "4i", 0, 0.3519, 0], ["O", "8q", 0.1931, 0.1244, 0.5]], "relaxed_in": "r²SCAN", "starting_structure": "a calculated one, made by putting other elements into a structure from the Materials Project or the Crystallography Open Database and relaxing it with the learned potential PET-OMat"}, "ground_state": {"method": "r²SCAN", "program": "our DFT code", "energy_above_hull_meV_per_atom": 62, "magnetic_order": "ferromagnetic", "kind_of_order_is_decided_in_this_method": false}, "notes_on_the_results": {"notes": ["Within 1.5 eV of the Fermi level the density of states, per eV and atom and averaged over about 0.1 eV, is highest (0.74) at −0.45 eV. It stays above half of that from −1.13 to −0.23 eV. Within 1.5 eV of the Fermi level it is lowest (0.065) at +0.25 eV.", "The remaining notes are on the crystal's structure and ground state.", "The magnetic order is undecided, since the lowest states are too close to rank with confidence.", "Spin–orbit coupling takes the ground state's density of states at the Fermi level from 0.12 to 0.14 per eV per atom."]}, "run_times": {"this_property": ["Our DFT code, r²SCAN single point with density of states (10 atoms, 360 k-points, 2,299-point k-mesh for the density of states, spin-polarised): 83 s on 16 vCPUs (Intel Xeon)."]}}